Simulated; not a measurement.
{"formula": "Hf4Ir7Si6", "space_group": "Im-3m", "property": "Mössbauer parameters", "of": {"nucleus": "193Ir"}, "method": {"name": "r²SCAN", "program": "dft", "known_error": "These runs use's own PAW data, which differ from the ground state's."}, "notes": ["Spin–orbit coupling is left out, which can move the gradients at and beside Hf and Ir. In our tests it moved some heavy elements' by next to nothing, and Bi's in Bi₂Se₃ by over half."], "values": {"sites": {"Ir1": {"isomer_shift_mm_per_s": -0.59, "quadrupole_splitting_mm_per_s": 0}, "Ir2": {"isomer_shift_mm_per_s": 0.12, "quadrupole_splitting_mm_per_s": 0.7, "Vzz_1e21_V_per_m2": 4.51, "asymmetry": 0, "Vzz_axis": "along ⟨100⟩"}}, "mean_isomer_shift_mm_per_s": 0.02}, "structure": {"cell": {"a": 8.032}, "sites": [["Hf", "8c", 0.25, 0.25, 0.25], ["Ir", "2a", 0, 0, 0], ["Ir", "12d", 0.25, 0, 0.5], ["Si", "12e", 0.3193, 0, 0]], "relaxed_in": "r²SCAN", "starting_structure": "a calculated one from the Alexandria database"}, "ground_state": {"method": "r²SCAN", "program": "dft", "energy_above_hull_meV_per_atom": 0, "magnetic_order": "none"}, "notes_on_the_results": {"notes": ["The parameters are for atoms at rest. Velocities are for the γ ray of 73 keV. The splitting has the sign of eQVzz, for the ground level's tabulated quadrupole moment Q of +751 mb (Stone, IAEA, INDC(NDS)-0833, 2021). A site's number counts its element's sites in the structure's order.", "By Löwdin's projections in the DFT code, Ir1's d orbitals hold 8.03 electrons; Ir2's d orbitals hold 8.03 electrons, and dxy + dx²−y² − (dxz + dyz)/2 − dz² is +0.02, with z along the axis of Vzz. These counts move charge from anions to cations, so they compare only between sites with like neighbours, and to about 0.03 electron. A positive imbalance makes Vzz more positive, but uneven p orbitals, which aren't counted, often outweigh it.", "The isomer shift is against Ir metal, from the density at the nucleus by a straight line that is fitted to the measured shifts of 7 sites. So few sites make the known error itself unsure, and five of them are complex ions, which we calculated in salts of our own choice."]}, "run_times": {"this_property": ["r²SCAN single point with electric field gradients (17 atoms, 9×9×9 k-mesh): 42 s on 4 vCPUs (Intel Xeon).", "r²SCAN single point with electric field gradients on a coarser k-mesh as a check (17 atoms, 7×7×7 k-mesh): 40 s on 4 vCPUs (Intel Xeon).", "r²SCAN single point (17 atoms, 7×7×7 k-mesh): 26 s on 4 vCPUs (AMD EPYC).", "Together these used 7.2 vCPU-minutes."]}}